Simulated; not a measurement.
{"formula": "Fe6Pd5Pt", "space_group": "Immm", "property": "electric field gradients and quadrupole couplings", "method": {"name": "r²SCAN", "program": "our DFT code", "known_error": "These runs use our DFT code's usual PAW data, as the ground state did."}, "notes": ["The gradients are for atoms at rest. Vzz is the tensor's principal value of largest size. A coupling is the size of eQVzz/h, for the isotope's tabulated quadrupole moment Q (Stone, IAEA, INDC(NDS)-0833, 2021). A site's number counts its element's sites in the structure's order.", "Spin–orbit coupling is left out, which can move the gradients at and beside Pt. In our tests it moved some heavy elements' by next to nothing, and Bi's in Bi₂Se₃ by over half.", "We haven't compared a gradient at Pt with measurement, so the known error doesn't cover it.", "The gradients are those of the magnetic state, whose order, uneven filling of the orbitals or slight distortion can give a site a gradient or an asymmetry that the structure's symmetry forbids. Where it makes a site's atoms differ, the largest is given. An NQR line leaves out the hyperfine field of that order, which would split it.", "The remaining notes are on the crystal's structure and ground state.", "r²SCAN puts the magnetic metals Cr, Fe and Co too low in energy beside many of their compounds, so one that has been made can seem unstable, most of all where that element is among its competing phases.", "r²SCAN can give a metal moments that are too large, or that the real one lacks, and can choose the wrong order."], "caution": "Some of these results are doubtful; see the notes after them.", "values": {"sites": {"Fe1": {"Vzz_1e21_V_per_m2": 3.7, "asymmetry": 0.28}, "Fe2": {"Vzz_1e21_V_per_m2": 3.53, "asymmetry": 0.16}, "Pd1": {"Vzz_1e21_V_per_m2": 3.16, "asymmetry": 0.05, "isotope": "105Pd", "quadrupole_coupling_size_MHz": 50.4, "highest_NQR_line_MHz": 15.1}, "Pd2": {"Vzz_1e21_V_per_m2": 2.82, "asymmetry": 0.1, "isotope": "105Pd", "quadrupole_coupling_size_MHz": 45.0, "highest_NQR_line_MHz": 13.5}, "Pd3": {"Vzz_1e21_V_per_m2": 3.24, "asymmetry": 0.01, "isotope": "105Pd", "quadrupole_coupling_size_MHz": 51.7, "highest_NQR_line_MHz": 15.5}, "Pt": {"Vzz_1e21_V_per_m2": 2.65, "asymmetry": 0.4, "Vzz_axis": "along b"}}}, "structure": {"cell": {"a": 3.844, "b": 7.446, "c": 11.509}, "sites": [["Fe", "4g", 0, 0.2513, 0], ["Fe", "8l", 0, 0.2493, 0.3338], ["Pd", "2b", 0, 0.5, 0.5], ["Pd", "4i", 0, 0, 0.1657], ["Pd", "4j", 0.5, 0, 0.3313], ["Pt", "2c", 0.5, 0.5, 0]], "relaxed_in": "r²SCAN", "starting_structure": "a calculated one from the Alexandria database"}, "ground_state": {"method": "r²SCAN", "program": "our DFT code", "energy_above_hull_meV_per_atom": 13, "magnetic_order": "ferromagnetic"}, "notes_on_the_results": {"notes": ["At Pt, a coarser mesh of k-points changes the gradient by 8%.", "By Löwdin's projections in our DFT code, Pt's d orbitals hold 9.08 electrons, and dxy + dx²−y² − (dxz + dyz)/2 − dz² is +0.01, with z along the axis of Vzz. These counts move charge from anions to cations, so they compare only between sites with like neighbours, and to about 0.03 electron. A positive imbalance makes Vzz more positive, but uneven p orbitals, which aren't counted, often outweigh it.", "The gradient at Pd1, Pd2, Pd3 and Pt is what is left of large parts that cancel. In our repeats of gradients over 0.3 × 10²¹ V/m² that passed our other checks, our DFT code's and VASP's sizes differed by over a quarter at 3 of 36 sites of Pd.", "At Fe1, Fe2, Pd1, Pd2 and Pd3, a coarser mesh of k-points may change the gradient by up to a quarter, or by 0.04 × 10²¹ V/m² where it is small."]}, "run_times": {"this_property": ["Our DFT code, r²SCAN single point with electric field gradients (12 atoms, 1,152 k-points, spin-polarised): 2.2 min on 16 vCPUs (Intel Xeon).", "Our DFT code, r²SCAN single point with electric field gradients on a coarser k-mesh as a check (12 atoms, 540 k-points, spin-polarised): 2.1 min on 4 vCPUs (Intel Xeon).", "Our DFT code, r²SCAN single point (12 atoms, 540 k-points, spin-polarised): 50 s on 16 vCPUs (AMD EPYC).", "Together these used 58 vCPU-minutes."]}}